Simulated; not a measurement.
{"material": "amorphous Hf₆₂Al₃₈ oxynitride with 40% N", "family": "amorphous high-κ oxides", "design": {"base": "Al", "second": "Hf", "second_percent": 62, "third": null, "third_percent": 0, "fourth": null, "fourth_percent": 0, "nitrogen": 40}, "nominal_atomic_percent": {"Al": 15.15, "Hf": 24.72, "N": 24.05, "O": 36.08}, "method": "One cell of this glass, which learned potentials quenched from the melt and DFT then relaxed. One cell's values scatter about the glass's. Springs kept the hot anions from pairing. So fast a quench leaves more disorder than a real glass has, and the composition may really crystallise or unmix. VASP then calculated the cells in r²SCAN+rVV10 at one k-point, without spin. A cell counts as relaxed if no force is over 0.15 eV/Å. A learned potential proposes how the ions follow a strain or a field, and directions in which it slides are pinned. That can leave one cell's modulus a fifth too high. The moduli are Voigt's averages, an upper bound. Neighbours are counted within 1.32 times the cation's usual distance to its three nearest anions, and their means are over the cations. The mean bond length averages each kind of bond's median. The formation energy is from the elements' crystals and molecules, whose runs had their own cutoff and k-meshes, with no correction. The electrons' responses are plain r²SCAN's. The spectrum is of independent electrons on a finer mesh, with the empty bands raised by HSE06's shift. Tauc's line is fitted where α is 30,000 to 200,000 per cm, and no gap is given where it ends well below the cells' lowest transitions. The index is at 633 nm, from ε∞ in a finite field, with that spectrum's dispersion.", "check_against_measurements": {"summary": "Against measurements on dense films and bulk glasses of oxides and oxynitrides, this method's mean error, and its root-mean-square error in a change, were: density 1% low and 5% (45 cases); Young's modulus 18% low and 21% (29 cases); index 1% high and 3% (34 cases); dielectric constant κ 3% low and 37% (76 cases); Tauc gap 13% low and 23% (31 cases, and 1 with no value). Over amorphous materials of all sorts, they were 1% high and 2% for 50 bond lengths, and 1% high and 13% for 53 coordination numbers. No formation energy or thermal conductivity was compared.", "properties": {"density": {"bar": "met", "least_change_taken_as_resolved": "12%"}, "Young's modulus": {"bar": "missed, with an error in a change of 21% (23% among films), against a bar of 11% and 64% for predicting no change", "least_change_taken_as_resolved": "26%"}, "refractive index": {"bar": "missed, with an error in a change of 4.1% among films, against a bar of 3.5% and 19% for predicting no change", "least_change_taken_as_resolved": "7%"}, "dielectric constant κ": {"bar": "missed, with an error in a change of 37% (45% among films), against a bar of 15% and 90% for predicting no change", "least_change_taken_as_resolved": "57%"}, "Tauc gap": {"bar": "missed, with an error in a change of 23%, against a bar of 9% and 39% for predicting no change", "least_change_taken_as_resolved": "26%"}, "mean bond length": {"bar": "missed, with an error in a change of 2.7% among films, against a bar of 2% and 22% for predicting no change", "least_change_taken_as_resolved": "4%"}, "mean coordination number": {"bar": "missed, with an error in a change of 13% (15% among films), against a bar of 10% and 69% for predicting no change", "least_change_taken_as_resolved": "17%"}}}, "atoms_in_the_cell": {"Al": 16, "Hf": 24, "N": 24, "O": 36}, "density_g_per_cm3": 7.475, "youngs_modulus_gpa": 149.86, "mean_coordination": 5.2, "mean_bond_length_angstrom": 2.03, "formation_energy_ev_per_atom": -2.679, "bulk_modulus_gpa": 116.311, "shear_modulus_gpa": 58.3, "failures": [], "structure_from_the_learned_potential": {"cubic_cell_side_angstrom": 10.781, "positions_angstrom": {"Al": [[4.678, 2.395, 8.633], [5.79, 4.82, 10.495], [0.124, 1.073, 6.287], [6.073, 5.796, 2.335], [1.593, 7.975, 9.96], [1.73, 3.037, 4.335], [3.772, 5.613, 8.575], [0.168, 10.638, 3.503], [2.199, 9.475, 5.293], [1.847, 2.969, 8.405], [7.401, 0.242, 3.538], [2.333, 9.673, 1.806], [4.126, 7.395, 0.512], [0.531, 4.703, 2.036], [8.405, 4.311, 0.738], [2.711, 7.735, 7.374]], "Hf": [[2.18, 6.484, 4.412], [9.087, 6.284, 3.741], [10.349, 7.454, 6.382], [7.596, 9.07, 6.082], [0.398, 5.554, 9.447], [3.977, 0.966, 3.364], [8.041, 5.349, 8.772], [6.051, 2.437, 1.515], [9.974, 4.019, 6.432], [0.4, 7.628, 1.65], [7.504, 2.204, 6.181], [2.035, 10.713, 8.828], [1.429, 1.542, 0.987], [4.562, 10.583, 0.013], [4.12, 3.444, 5.982], [7.51, 8.055, 1.029], [8.562, 0.506, 0.995], [4.664, 8.582, 3.396], [4.749, 0.012, 6.917], [5.762, 6.402, 5.556], [9.474, 2.699, 3.131], [9.593, 8.445, 9.234], [3.378, 4.026, 0.602], [5.906, 7.766, 8.46]], "N": [[9.273, 0.661, 3.095], [2.375, 10.705, 0.1], [0.833, 3.031, 2.678], [4.081, 0.644, 8.827], [4.133, 5.738, 10.445], [10.705, 7.265, 10.533], [5.517, 7.499, 1.798], [10.181, 5.647, 5.357], [3.181, 2.078, 4.862], [9.802, 6.433, 8.106], [4.197, 10.061, 2.025], [6.166, 9.543, 7.508], [0.738, 9.192, 8.849], [5.545, 2.014, 6.978], [8.113, 2.615, 1.554], [1.597, 7.703, 5.931], [3.46, 3.768, 7.955], [5.203, 4.345, 1.71], [2.4, 7.994, 0.856], [4.378, 6.895, 7.223], [0.638, 10.457, 5.251], [5.985, 1.424, 3.286], [0.726, 6.21, 3.033], [2.142, 6.65, 8.762]], "O": [[9.281, 1.605, 6.835], [7.181, 7.057, 6.892], [4.222, 6.641, 4.164], [9.042, 8.01, 4.871], [1.817, 0.473, 2.77], [10.367, 1.136, 0.44], [8.13, 3.965, 7.306], [9.498, 4.713, 2.208], [9.092, 7.537, 2.11], [7.279, 3.932, 10.147], [9.2, 9.015, 7.3], [7.624, 7.444, 9.692], [2.528, 8.578, 3.619], [6.169, 8.387, 4.74], [1.236, 1.423, 7.715], [6.001, 5.567, 8.796], [3.979, 10.182, 4.942], [0.324, 2.642, 5.362], [4.895, 3.127, 10.225], [7.385, 9.811, 2.21], [1.451, 4.932, 0.564], [9.518, 4.716, 10.203], [0.53, 4.026, 7.986], [8.504, 3.268, 4.779], [3.631, 2.118, 1.614], [7.425, 0.204, 5.323], [2.037, 2.703, 10.155], [0.383, 9.486, 2.172], [6.349, 0.771, 0.3], [2.456, 4.572, 5.01], [7.326, 5.821, 1.001], [2.958, 9.577, 7.204], [7.094, 5.952, 3.808], [5.725, 4.447, 5.547], [8.633, 9.545, 10.695], [4.868, 8.652, 10.114]]}}, "structure_relaxed_by_dft": {"cubic_cell_side_angstrom": 10.773, "positions_angstrom": {"Al": [[4.669, 2.386, 8.63], [5.775, 4.827, 10.5], [0.109, 1.09, 6.28], [6.079, 5.799, 2.342], [1.583, 7.958, 9.943], [1.742, 3.038, 4.34], [3.77, 5.598, 8.564], [0.166, 10.632, 3.503], [2.193, 9.469, 5.285], [1.839, 2.958, 8.397], [7.406, 0.25, 3.548], [2.334, 9.66, 1.801], [4.12, 7.384, 0.507], [0.534, 4.698, 2.036], [8.399, 4.298, 0.743], [2.716, 7.718, 7.362]], "Hf": [[2.179, 6.483, 4.408], [9.104, 6.271, 3.747], [10.348, 7.459, 6.392], [7.597, 9.072, 6.07], [0.398, 5.537, 9.44], [3.97, 0.973, 3.36], [8.025, 5.348, 8.778], [6.04, 2.444, 1.506], [9.957, 4.013, 6.441], [0.403, 7.621, 1.647], [7.465, 2.262, 6.159], [2.024, 10.693, 8.8], [1.427, 1.529, 0.982], [4.563, 10.571, 10.766], [4.125, 3.442, 5.982], [7.511, 8.049, 1.036], [8.545, 0.515, 1.001], [4.66, 8.577, 3.392], [4.756, 0.003, 6.898], [5.776, 6.392, 5.539], [9.494, 2.709, 3.142], [9.575, 8.449, 9.23], [3.365, 4.019, 0.604], [5.895, 7.756, 8.454]], "N": [[9.269, 0.668, 3.098], [2.373, 10.692, 0.092], [0.86, 3.028, 2.675], [4.07, 0.635, 8.81], [4.111, 5.725, 10.44], [10.685, 7.263, 10.515], [5.508, 7.492, 1.789], [10.204, 5.65, 5.364], [3.175, 2.055, 4.89], [9.78, 6.419, 8.105], [4.2, 10.06, 2.015], [6.166, 9.531, 7.504], [0.739, 9.163, 8.81], [5.532, 2.011, 6.973], [8.108, 2.611, 1.572], [1.604, 7.709, 5.918], [3.455, 3.756, 7.955], [5.196, 4.354, 1.714], [2.396, 7.986, 0.848], [4.377, 6.865, 7.203], [0.642, 10.465, 5.252], [5.988, 1.428, 3.294], [0.714, 6.199, 3.041], [2.136, 6.636, 8.747]], "O": [[9.268, 1.67, 6.81], [7.168, 7.052, 6.893], [4.227, 6.628, 4.154], [9.035, 7.99, 4.873], [1.825, 0.471, 2.767], [10.354, 1.135, 0.437], [8.104, 3.971, 7.308], [9.499, 4.697, 2.201], [9.094, 7.532, 2.118], [7.255, 3.922, 10.167], [9.191, 9.011, 7.294], [7.614, 7.434, 9.678], [2.52, 8.564, 3.602], [6.166, 8.377, 4.736], [1.215, 1.42, 7.713], [5.983, 5.56, 8.803], [3.974, 10.162, 4.932], [0.322, 2.655, 5.342], [4.879, 3.114, 10.225], [7.387, 9.799, 2.227], [1.449, 4.944, 0.564], [9.507, 4.698, 10.194], [0.533, 4.025, 7.973], [8.505, 3.306, 4.76], [3.631, 2.129, 1.623], [7.419, 0.213, 5.331], [2.019, 2.714, 10.151], [0.384, 9.482, 2.175], [6.351, 0.765, 0.3], [2.483, 4.57, 5.0], [7.332, 5.821, 1.007], [2.979, 9.554, 7.212], [7.102, 5.956, 3.806], [5.76, 4.422, 5.538], [8.604, 9.539, 10.687], [4.854, 8.637, 10.096]]}}, "run_times": ["melt and quench on the learned potential PET-MAD-S 1.6 (with VASP's single points, to correct its pressure), 6 runs (98 to 103 atoms): 3,228 to 7,505 s each on 4 vCPUs (AMD EPYC, Intel Xeon).", "r²SCAN+rVV10 relaxation in VASP, 6 runs (98 to 103 atoms): 391 to 575 s each on 16 vCPUs (AMD EPYC).", "r²SCAN response to a field in VASP, 4 runs (98 to 103 atoms): 714 to 1,547 s each on 16 vCPUs (AMD EPYC, Intel Xeon).", "r²SCAN+rVV10 force constants in VASP, 4 runs (98 to 103 atoms): 520 to 853 s each on 16 vCPUs (AMD EPYC, Intel Xeon).", "r²SCAN+rVV10 elastic constants in VASP, 6 runs (98 to 103 atoms): 866 to 2,232 s each on 16 vCPUs (AMD EPYC).", "HSE06 levels in VASP, 4 runs (98 to 103 atoms): 143 to 250 s each on 16 vCPUs (AMD EPYC, Intel Xeon).", "r²SCAN optical spectrum in VASP, 4 runs (98 to 103 atoms): 778 to 1,155 s each on 16 vCPUs (AMD EPYC)."]}